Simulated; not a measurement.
{"formula": "C18H12N6", "space_group": "P-1", "property": "band gap", "method": {"name": "HSE06, without phonons or spin–orbit coupling, but for the values that name the coupling", "program": "dft", "known_error": ""}, "notes": ["Coordinates of k are in the reciprocal axes of the conventional cell."], "values": {"band_gap_eV": 3.85, "gap_type": "indirect", "valence_top_at": "zone-boundary point k = (0.5, 0, −0.5)", "conduction_bottom_at": "Γ", "least_direct_gap_eV": 3.95, "least_direct_gap_at": "zone-boundary point k = (0.5, −0.5, 0)", "band_gap_with_spin_orbit_eV": 3.85}, "structure": {"cell": {"a": 7.236, "b": 10.555, "c": 10.737, "alpha": 110.93, "beta": 102.09, "gamma": 108.44}, "sites": [["C", "2i", 0.0195, 0.3086, 0.2749], ["C", "2i", 0.0164, 0.3148, 0.4056], ["C", "2i", 0.0496, 0.3094, 0.7935], ["C", "2i", 0.0615, 0.8311, 0.8428], ["C", "2i", 0.0723, 0.8188, 0.5864], ["C", "2i", 0.0766, 0.8151, 0.4476], ["C", "2i", 0.1439, 0.958, 0.8233], ["C", "2i", 0.1871, 0.932, 0.3204], ["C", "2i", 0.188, 0.447, 0.9298], ["C", "2i", 0.2758, 0.4343, 0.0509], ["C", "2i", 0.3239, 0.0683, 0.3174], ["C", "2i", 0.3472, 0.7028, 0.0513], ["C", "2i", 0.413, 0.5646, 0.175], ["C", "2i", 0.4163, 0.206, 0.4401], ["C", "2i", 0.4499, 0.7023, 0.1761], ["C", "2i", 0.4304, 0.6823, 0.693], ["C", "2i", 0.46, 0.6673, 0.5658], ["C", "2i", 0.4734, 0.1748, 0.1913], ["H", "2i", 0.0778, 0.4101, 0.2632], ["H", "2i", 0.0775, 0.4203, 0.5011], ["H", "2i", 0.0662, 0.8436, 0.9484], ["H", "2i", 0.2039, 0.0692, 0.9121], ["H", "2i", 0.2402, 0.3245, 0.0456], ["H", "2i", 0.3324, 0.5886, 0.7046], ["H", "2i", 0.3641, 0.8092, 0.0522], ["H", "2i", 0.3876, 0.2106, 0.536], ["H", "2i", 0.3874, 0.5587, 0.4722], ["H", "2i", 0.4917, 0.5579, 0.2686], ["H", "2i", 0.4432, 0.1914, 0.731], ["H", "2i", 0.4984, 0.1586, 0.0918], ["N", "2i", 0.0462, 0.3148, 0.6706], ["N", "2i", 0.0602, 0.8117, 0.1957], ["N", "2i", 0.1528, 0.9539, 0.6995], ["N", "2i", 0.2001, 0.9403, 0.4491], ["N", "2i", 0.2233, 0.5791, 0.9291], ["N", "2i", 0.3516, 0.0524, 0.1942]], "relaxed_in": "r²SCAN+rVV10", "starting_structure": "a measured one from the Crystallography Open Database"}, "ground_state": {"method": "r²SCAN+rVV10", "program": "dft", "energy_above_hull_meV_per_atom": 233, "band_gap_eV": 2.92, "magnetic_order": "none"}, "notes_on_the_results": {"notes": ["Spin–orbit coupling doesn't change the gap in r²SCAN on this structure, and so is taken not to change HSE06's.", "The remaining notes are on the crystal's structure and ground state.", "Its volume ends 8% smaller than in the measured structure from which it began. The calculation leaves out thermal and zero-point expansion."]}, "run_times": {"this_property": ["HSE06 single point with band energies (72 atoms, 12 k-points, bands at 5 k-points): 37 s on 32 vCPUs (Intel Xeon).", "r²SCAN single point, 2 runs (72 atoms): 19 s (24 k-points) and 30 s (72 k-points) on 16 vCPUs (Intel Xeon).", "r²SCAN single point with band energies, 3 runs (72 atoms, 24 k-points): from 9 s (bands at 15 k-points) to 58 s (bands at 77 k-points) on 16 vCPUs, summing to 79 s.", "r²SCAN+SOC single point with band energies (72 atoms, 24 k-points, with a search for the band edges over many further k-points): 54 s on 16 vCPUs (Intel Xeon).", "Together these used 68 vCPU-minutes.", "Of these, the runs added for a study of the band edges with spin–orbit coupling (methods run: r²SCAN, r²SCAN+SOC) used 49 vCPU-minutes.", "A calculation may also rest on runs that weren't added for it."]}}